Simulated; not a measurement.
{"title": "A matched pair for the selective deposition of Ru: Ru(dmbd)(CO)₃, with no inhibitor, on oxidised TiN and on SiOCH", "precursor": "Ru(dmbd)(CO)₃ [tricarbonyl(2,3-dimethylbutadiene)ruthenium]", "co-reactant": "H₂ [hydrogen]", "series": ["Selective deposition: Ru(dmbd)(CO)₃ [tricarbonyl(2,3-dimethylbutadiene)ruthenium], with no inhibitor, on two surfaces. The first is each member in turn, and the second is methylated amorphous SiO₂ (a model of SiOCH), with 2.8 Si–CH₃ and 1.4 OH per nm²"], "method": "Plane-wave PAW DFT, on periodic slabs. Learned potentials quenched any glass and proposed the poses and paths, and r²SCAN+rVV10 refined the lowest, so it gives the structures, bond lengths and charges. The other functionals' energies are single points on those structures, with hybrids only where the slab has a gap. A lower pose or path may exist, and only a few sorts of first reaction were searched.", "known_errors": "Such calculations failed our test of whether they predict a measured selectivity. A kinetic rule, which we fixed beforehand, turned their energies into a call of growth on one surface, on the other, or with no selectivity. It was right for 22 of 50 published cases (44%), where always saying “no selectivity” is right for 25. Of the 25 selective cases it got 6 and had 3 backwards, and it called 9 of the other 25 selective. Where all the functionals agreed it was right for 19 of 38. On 24 further cases it got 11, as does that same guess. This tests the slabs, the energies and that rule together, and says nothing of any one energy's accuracy. The simpler comparisons of rates that are given here weren't tested themselves, and neither they nor the methods' agreement should be read as a forecast of whether or where a film grows. Each surface is one small, ideal patch, which is taken to stay as it is. A rate is that of the most reactive site that was found, however scarce, so a face with few such sites can seem as reactive as one with many. Steps, grain boundaries, dirt, later reactions, the precursor's decomposition in the gas and the growth of nuclei are left out, so a ratio of first steps' rates isn't a film's selectivity. This method's transition states missed our check against measurements: r²SCAN+rVV10 put 18 of 19, mostly of small molecules on silicon and metals, lower against the gas than experiments do, and was off by 0.38 eV on average (76% of their mean size, or 3.7 decades in a rate at 250 °C), and rev-vdW-DF2 by 0.30 eV (59%). A second check judged r²SCAN+rVV10's mean errors by pass marks that we fixed beforehand. Its measurements are mostly of small molecules, and its desorptions mostly of weakly bound ones, near 200 K. The 55 free-energy barriers to desorption from metals were 22% off, mostly too high, which passes, but is no better than guessing one value for all (rev-vdW-DF2 was 30% off, mostly too low, and misses). Without Au and Ag r²SCAN+rVV10's error is 32%, which would miss. The 31 on bare oxides and graphite were 18% off, which passes (rev-vdW-DF2 was 29% off, and misses). The 20 prefactors of desorption were 1.5 decades off, mostly too high, which only just passes, but is no better than guessing one value for all. The 16 free-energy barriers to a first reaction on metals were 26% off, mostly too low, which misses (rev-vdW-DF2 was 26% off, mostly too low, and misses). The 14 free-energy barriers to a layer's decomposition on metals were 51% off, mostly too high, which misses, and is no better than guessing one value for all (rev-vdW-DF2 was 50% off, and misses). The worst was four times too high, in a perfect layer that left its fragments no free site, and 3 more layers gave no value. The 10 chances that a precursor reacts at a collision were 4.2 decades off, too high in 8, which misses, and is no better than guessing one value for all (rev-vdW-DF2 was 4.0 decades off, too high in 8, and misses). About half of those references are our estimates from the dose that saturates a face, whereas the calculation is for its best site. The 12 chances that H₂ or CH₄ reacts at a collision with a metal were 1.6 decades off, too high in 12, which passes (rev-vdW-DF2 was 1.0 decades off, too high in 10, and passes). The 43 full layers' densities were 27% off, which misses. On metals the outcome was right for 42 of 43 molecules that react on heating, and 18 of 27 that leave whole, which misses. Another 5 of its slowest cases hadn't ended. No rate was checked for a precursor of Mo, Ru or Hf, on a native oxide, or for any precursor on a layer. Our oxidised TiN ends in a closed, ordered layer, in which each O is bonded to three Ti, with no terminal OH or open Ti. In r²SCAN+rVV10 at 250 °C, eight inhibitors reacted 3 to 26 decades more slowly on it than on our amorphous TiO₂, so a real, disordered oxide on TiN may be far more reactive. The SiOCH slab may not be in its lowest form. ", "definitions": "Energies are electronic ones, in eV, with no zero-point term. A binding energy, a top and a reaction energy count from the surface and the molecule apart, and are negative where they lie lower. A reaction's top is its highest saddle, or what stands in for one, and its products may lie higher still. Its barrier is that top above the whole molecule's bound state, as it's given. No barrier was searched between that state and the gas or a path's start, so the desorption barrier is taken as the binding's size. A reaction's values are those of the site where its path was followed, and its product may lie lower at another. A table of the fastest reaction's rates takes each method's own fastest at each temperature. A star marks what is bound to the surface, and ·H a molecule or ligand that has taken up a hydrogen.", "rates": {"about": "Rates are by transition-state theory, from each named method's energies on r²SCAN+rVV10's structures, with a value for each temperature. The spread is the range of the methods' logarithms. rev-vdW-DF2 and optB88-vdW are close kin, so their agreement shows little. Gases are ideal, with their translation, rigid rotation, symmetry number and spin. Calculated vibrations are r²SCAN+rVV10's harmonic ones, of the whole molecule and of the surface's light atoms that it engages. A small imaginary one counts as real, and any under 50 cm⁻¹ is raised to that. Estimated vibrations come from a rule of ours, which turns a gas's rigid motions into soft vibrations and is fitted to calculated ones, so their prefactors are only typical ones. On 919 calculated states, most of them outside that fit, it misses the free energy's thermal part by 12% on average (about 13-fold in a rate at 280 °C), and by far more with bulky ligands, so it's shifted to match a like calculated state where there is one. Where H₂ meets a precursor's fragment, the estimate for a top or an added product is instead the median of the like calculated ones, which misses those by 7% on average. Every site is taken to cover 0.2 nm², to match the calculated one, to ignore its neighbours and to trap each molecule that strikes it while it's empty. Desorption follows from that by detailed balance. “At once” marks a constant over kT/h, about 10¹³ s⁻¹, where this theory fails and no spread is given. A reaction's rate is how fast an unreacted site is converted for good, if that were its only reaction. A product can fall back until its by-product leaves, or until a further step uses it up, which is assumed to take a second. Only the time that a site spends unreacted is counted, so a rate can exceed that step's. The rate includes the wait for a molecule, so it can't exceed the collisions, and methods that all reach that limit may still differ on the barrier. Tunnelling, other conformers and a weakly bound molecule's free gliding are left out, so the spread isn't the whole error. These are single steps on an ideal face, and not rates of growth.", "celsius": [150, 250, 350], "pressures_Pa": {"co-reactant": 100}}, "surfaces": {"oxidised TiN": {"is": "TiN(111), with a full layer of O in the places of the next N, and H on one O in three", "note": "The full, ordered layer is an idealised ending.", "work_function_eV": {"r²SCAN+rVV10": 3.53}}, "SiOCH": {"is": "methylated amorphous SiO₂ (a model of SiOCH), with 2.8 Si–CH₃ and 1.4 OH per nm²", "note": "This is one patch of 1.5 nm² of one glass, whose sites differ from each other and from other patches'. It has strained small rings, and hollows about 5 Å deep. Its methyls are all on top, where a real low-k film also has them inside, and often pores.", "slab's_band_edges_from_the_vacuum_eV": {"r²SCAN+rVV10": {"highest_filled": -7.73, "lowest_empty": -1.43}, "HSE06-D3(BJ)": {"highest_filled": -8.57, "lowest_empty": -1.24}}}}, "precursor_on_the_clean_surfaces": {"SiOCH": {"cell": "1.45 nm², 109 atoms before the gas, 1×1 k-points and 540 eV", "whole_molecule": {"held_by": "1 hydrogen bond between its O and the face's H", "shortest_distances_Å": {"its O to the face's H": 2.14}, "bader_charge_of_the_bound_molecule_e": 0.0, "binding_energy_eV": {"r²SCAN+rVV10": -0.69, "rev-vdW-DF2": -0.59, "optB88-vdW": -0.89, "HSE06-D3(BJ)": -0.77, "ωB97M-V": -0.72, "spread": "0.30 eV (43%)"}, "vibrations": "calculated", "desorption": {"log10_rate_constant_per_second": {"r²SCAN+rVV10": [11.8, "at once", "at once"], "rev-vdW-DF2": [12.9, "at once", "at once"], "optB88-vdW": [9.3, 11.1], "HSE06-D3(BJ)": [10.8, "at once"], "ωB97M-V": [11.3, 12.7, "at once"]}}}, "fastest_reaction_by_r²SCAN+rVV10_at_250_C": {"equation": "O–H* + Ru(dmbd)(CO)₃ → O–Ru(CO)₃(dmbd·H)*", "doubts": ["Some of these results are doubtful; see the notes after them."], "sort": "addition of the face's O–H to its dmbd ligand and its Ru", "lengths_at_its_top_Å": {"O–H, parting": 1.56, "H–C, forming": 1.22, "Ru–O, forming": 2.97}, "bader_charge_of_the_gas's_atoms_at_its_end_e": 0.7, "barrier_eV": {"r²SCAN+rVV10": 1.22, "rev-vdW-DF2": 1.19, "optB88-vdW": 1.19, "HSE06-D3(BJ)": 1.28, "ωB97M-V": 1.23, "spread": "0.09 eV (7%)"}, "top_eV": {"r²SCAN+rVV10": 0.53, "rev-vdW-DF2": 0.6, "optB88-vdW": 0.3, "HSE06-D3(BJ)": 0.51, "ωB97M-V": 0.5, "spread": "0.30 eV (57%)"}, "vibrations": "calculated", "log10_prefactor_per_second_at_250_C": 12.1, "notes_on_the_results": {"doubts": ["By r²SCAN+rVV10 at 250 °C its product mostly falls back, so its rate rests on the assumed further step, and would be higher if that is quicker.", "A path with a saddle 0.34 eV lower was passed over, for its poorer product or its other stages."]}}, "other_reactions": [{"equation": "Ru(dmbd)(CO)₃ → Ru(dmbd)(CO)₂* + CO", "r²SCAN+rVV10": {"top_eV": 0.94}}]}}, "co_reactant_on_the_clean_surface": {"oxidised TiN": {"cell": "0.93 nm², 112 atoms before the gas, 3×3 k-points and 540 eV", "whole_molecule": {"held_by": "no bond or hydrogen bond, going by distances", "shortest_distances_Å": {"its H to the face's H": 2.23}, "bader_charge_of_the_bound_molecule_e": 0.0, "binding_energy_eV": {"r²SCAN+rVV10": -0.08, "rev-vdW-DF2": -0.08, "optB88-vdW": -0.1, "spread": "0.02 eV"}, "vibrations": "calculated", "desorption": {"log10_prefactor_per_second_at_250_C": 12.7, "log10_rate_constant_per_second": {"optB88-vdW": [12.6, 12.6, 12.6]}}}, "fastest_reaction_by_r²SCAN+rVV10_at_250_C": {"equation": "OH* + H₂ → H* + H₂O", "sort": "condensation of its H–H with the face's O–H group", "lengths_at_its_top_Å": {"H–H, parting": 1.14, "H–O, forming": 1.04, "Ti–H, forming": 1.76}, "barrier_eV": {"r²SCAN+rVV10": 2.64, "rev-vdW-DF2": 2.62, "optB88-vdW": 2.71, "spread": "0.09 eV (3%)"}, "top_eV": {"r²SCAN+rVV10": 2.56, "rev-vdW-DF2": 2.54, "optB88-vdW": 2.6, "spread": "0.06 eV (2%)"}, "reaction_energy_with_the_by_product_in_the_gas_eV": {"r²SCAN+rVV10": 1.66, "rev-vdW-DF2": 1.53, "optB88-vdW": 1.62, "spread": "0.13 eV (8%)"}, "desorption_barrier_of_the_by_product_eV": {"r²SCAN+rVV10": 0.65, "rev-vdW-DF2": 0.59, "optB88-vdW": 0.62, "spread": "0.06 eV (9%)"}, "vibrations": "calculated", "log10_prefactor_per_second_at_250_C": 10.5}, "log10_rate_of_the_fastest_reaction_per_site_per_second": {"r²SCAN+rVV10": [-27.7, -21.6, -17.6], "rev-vdW-DF2": [-27.4, -21.4, -17.4], "optB88-vdW": [-28.1, -22.0, -17.9], "spread": [0.7, 0.6, 0.5]}, "other_reactions": [{"equation": "H₂ → H* + H*", "r²SCAN+rVV10": {"top_eV": 2.7}}]}}, "co_reactant_on_what_the_precursor_leaves_at_250_C": {"oxidised TiN": {"cell": "0.93 nm², 135 atoms before the gas, 3×3 k-points and 540 eV", "doubts": ["Some of these results are doubtful; see the notes after them."], "whole_molecule": {"held_by": "1 bond between its H and the face's Ru", "shortest_distances_Å": {"its H to the face's Ru": 1.85}, "its_most_stretched_bond": "H–H, by 8%", "bader_charge_of_the_bound_molecule_e": 0.06, "binding_energy_eV": {"r²SCAN+rVV10": -0.26, "rev-vdW-DF2": -0.25, "optB88-vdW": -0.2, "spread": "0.06 eV (23%)"}, "vibrations": "calculated", "desorption": {"log10_rate_constant_per_second": {"r²SCAN+rVV10": ["at once", "at once", "at once"], "rev-vdW-DF2": ["at once", "at once", "at once"], "optB88-vdW": ["at once", "at once", "at once"]}}}, "fastest_reaction_by_r²SCAN+rVV10_at_250_C": {"equation": "Ru(CO)₃(dmbd·H)* + H₂ → Ru(CO)₂(dmbd·H)(H₂)* + CO", "sort": "displacement of the fragment's CO", "lengths_at_its_top_Å": {"Ru–C, parting": 2.9, "Ru–H, forming": 2.0}, "barrier_eV": {"r²SCAN+rVV10": 0.74, "rev-vdW-DF2": 0.71, "optB88-vdW": 0.64, "spread": "0.10 eV (14%)"}, "top_eV": {"r²SCAN+rVV10": 0.48, "rev-vdW-DF2": 0.46, "optB88-vdW": 0.44, "spread": "0.04 eV (8%)"}, "reaction_energy_with_the_by_product_in_the_gas_eV": {"r²SCAN+rVV10": 0.72, "rev-vdW-DF2": 0.66, "optB88-vdW": 0.73, "spread": "0.07 eV (10%)"}, "desorption_barrier_of_the_by_product_eV": {"r²SCAN+rVV10": 0.34, "rev-vdW-DF2": 0.3, "optB88-vdW": 0.39, "spread": "0.09 eV (26%)"}, "vibrations": "calculated", "log10_prefactor_per_second_at_250_C": 13.9}, "log10_rate_of_the_fastest_reaction_per_site_per_second": {"r²SCAN+rVV10": [-2.5, -1.1, -0.2], "rev-vdW-DF2": [-2.2, -0.9, 0.0], "optB88-vdW": [-2.4, -0.9, 0.1], "spread": [0.3, 0.2, 0.3]}, "other_reactions": [{"equation": "Ru(CO)₃(dmbd·H)* + H₂ → RuH(CO)₃(dmbd·H)* + H*, with that H on an atom that held the fragment", "r²SCAN+rVV10": {"top_eV": 0.0, "reaction_energy_eV": -0.4}, "notes_on_the_results": {"doubts": ["At 250 °C its product mostly falls back."]}}, {"equation": "Ru(CO)₃(dmbd·H)* + H₂ → RuH(CO)₃* + dmbd·H₂", "no_result": "DFT followed it, but its top, its product or its rate was unsound, so its values are left out. As calculated it wasn't clearly faster than those that are given, though it might be."}], "notes_on_the_results": {"doubts": ["The face has rearranged under the bound molecule, in that 1 of its Ru–H bonds parted. The binding includes that, and no barrier to it was searched for."]}}, "SiOCH": {"cell": "1.45 nm², 132 atoms before the gas, 1×1 k-points and 540 eV", "whole_molecule": {"held_by": "no bond or hydrogen bond, going by distances", "shortest_distances_Å": {"its H to the face's O": 2.68}, "bader_charge_of_the_bound_molecule_e": 0.0, "binding_energy_eV": {"r²SCAN+rVV10": -0.07, "rev-vdW-DF2": -0.08, "optB88-vdW": -0.1, "HSE06-D3(BJ)": -0.08, "ωB97M-V": -0.08, "spread": "0.03 eV"}, "vibrations": "calculated", "desorption": {"log10_prefactor_per_second_at_250_C": 12.6, "log10_rate_constant_per_second": {"r²SCAN+rVV10": [12.7], "rev-vdW-DF2": [12.7, 12.7, 12.7], "optB88-vdW": [12.4, 12.5, 12.5], "HSE06-D3(BJ)": [12.7, 12.7, 12.6], "ωB97M-V": [12.7, 12.7, 12.7]}}}, "fastest_reaction_by_r²SCAN+rVV10_at_250_C": {"equation": "Ru(CO)₃(dmbd·H)* + H₂ → RuH(CO)₃* + dmbd·H₂", "doubts": ["Some of these results are doubtful; see the notes after them."], "sort": "transfer of its hydrogen to the fragment's dmbd·H", "lengths_at_its_top_Å": {"H–H, parting": 1.06, "H–C, forming": 1.55, "Ru–H, forming": 1.7}, "barrier_eV": {"r²SCAN+rVV10": 1.05, "rev-vdW-DF2": 1.06, "optB88-vdW": 1.09, "HSE06-D3(BJ)": 0.91, "ωB97M-V": 1.07, "spread": "0.18 eV (17%)"}, "top_eV": {"r²SCAN+rVV10": 0.98, "rev-vdW-DF2": 0.98, "optB88-vdW": 0.98, "HSE06-D3(BJ)": 0.82, "ωB97M-V": 0.99, "spread": "0.17 eV (17%)"}, "reaction_energy_with_the_by_product_in_the_gas_eV": {"r²SCAN+rVV10": 0.89, "rev-vdW-DF2": 0.85, "optB88-vdW": 1.04, "HSE06-D3(BJ)": 0.66, "ωB97M-V": 0.86, "spread": "0.38 eV (43%)"}, "the_same_with_the_product_settled_to_a_lower_form_which_the_rates_do_not_use_eV": {"r²SCAN+rVV10": 0.75, "rev-vdW-DF2": 0.75, "optB88-vdW": 0.87, "HSE06-D3(BJ)": 0.5, "ωB97M-V": 0.71, "spread": "0.37 eV (49%)"}, "desorption_barrier_of_the_by_product_eV": {"r²SCAN+rVV10": 0.79, "rev-vdW-DF2": 0.71, "optB88-vdW": 0.96, "HSE06-D3(BJ)": 0.74, "ωB97M-V": 0.87, "spread": "0.25 eV (32%)"}, "vibrations": "calculated", "log10_prefactor_per_second_at_250_C": 11.5, "notes_on_the_results": {"doubts": ["A stretch of its way has no located saddle, and a higher one may lie there."]}}, "log10_rate_of_the_fastest_reaction_per_site_per_second": {"r²SCAN+rVV10": [-7.3, -4.9, -3.1], "rev-vdW-DF2": [-7.3, -4.8, -2.8], "optB88-vdW": [-6.9, -4.2, -2.4], "HSE06-D3(BJ)": [-5.4, -3.5, -2.1], "ωB97M-V": [-5.7, -3.1, -1.3], "spread": [1.9, 1.8, 1.8]}, "other_reactions": [{"equation": "Ru(CO)₃(dmbd·H)* + H₂ → RuH(CO)₃(dmbd·H)* + H*, with that H on an atom that held the fragment", "r²SCAN+rVV10": {"top_eV": 1.14, "reaction_energy_eV": 0.38}, "notes_on_the_results": {"doubts": ["At 250 °C its product mostly falls back."]}}, {"equation": "Ru(CO)₃(dmbd·H)* + H₂ → Ru(CO)₂(dmbd·H)(H₂)* + CO", "doubts": ["Some of these results are doubtful; see the notes after them."], "r²SCAN+rVV10": {"top_eV": 1.34, "reaction_energy_with_the_by_product_in_the_gas_eV": 1.06}, "notes_on_the_results": {"doubts": ["Its saddle is very loose, or another motion's."]}}]}}}